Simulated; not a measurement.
{"formula": "Ba2La2ZnW2O12", "space_group": "R-3", "property": "Seebeck coefficient against doping and temperature", "of": {"carriers": "holes"}, "method": {"name": "Boltzmann equation at a constant relaxation time, on r²SCAN's bands with spin–orbit coupling", "program": "The DFT code and BoltzTraP2 26.3.1", "known_error": "In our only tests with gaps over 1 eV in r²SCAN, on three oxides and TiCoSb, whose gaps reach 2.2 eV, it fell short of all 14 measured coefficients, typically by a third. Our checks add no k-points between the lines that a note describes, so a value can occasionally be off by several times what they show, above all where many bands cross near an edge, as in a supercell."}, "notes": ["Each mass is that of one parabolic band with as many holes and the same conductivity or Seebeck coefficient.", "The values without an axis are for grains of all orientations side by side.", "While one sign of carrier conducts, the coefficient depends on how the relaxation time changes with energy, and not on its length. The second set of values has scattering in proportion to the density of states, which in doped crystals missed measurements by more, nearly always falling short, and sometimes had the wrong sign.", "Doping only moves the Fermi level in the static crystal's bands, which is crude at 10²¹ per cm³. Phonon drag and polarons are left out, and whether the crystal can be so doped or so heated isn't calculated.", "The remaining notes are on the crystal's structure and ground state.", "In a wide-gap oxide of Ti, V, Nb, Ta, Mo or W, the gap in r²SCAN is typically 0 to 15% below the measured edge of absorption, by our tests."], "caution": "Some of these results are doubtful; see the notes after them.", "structure": {"cell": {"a": 5.698, "c": 27.456}, "sites": [["Ba", "6c", 0, 0, 0.1338], ["La", "6c", 0, 0, 0.293], ["Zn", "3a", 0, 0, 0], ["W", "6c", 0, 0, 0.4185], ["O", "18f", 0.0084, 0.4662, 0.1175], ["O", "18f", 0.0283, 0.4476, 0.2949]], "relaxed_in": "r²SCAN", "starting_structure": "a calculated one from the Open Quantum Materials Database"}, "values": {"net_doping_per_cm3": [1e+18, 1e+19, 1e+20, 1e+21], "seebeck_coefficient_microvolt_per_K": {"300 K": [767, 568, 371, 177], "600 K": [823, 625, 426, 228], "900 K": [844, 645, 446, 246]}, "seebeck_coefficient_with_scattering_by_density_of_states_microvolt_per_K": {"300 K": [740, 542, 345, 160], "600 K": [818, 619, 421, 226], "900 K": [843, 645, 446, 247]}, "seebeck_coefficient_by_axis_microvolt_per_K": {"a": {"300 K": [766, 568, 370, 177], "600 K": [824, 625, 427, 228], "900 K": [843, 645, 446, 246]}, "c": {"300 K": [783, 585, 386, 183], "600 K": [819, 620, 422, 221], "900 K": [848, 650, 451, 252]}}, "conductivity_over_relaxation_time_1e18_per_ohm_m_s": {"300 K": [0.0045, 0.045, 0.45, 3.9], "600 K": [0.003, 0.03, 0.3, 2.9], "900 K": [0.0024, 0.024, 0.24, 2.2]}, "conductivity_over_relaxation_time_by_axis_1e18_per_ohm_m_s": {"a": {"300 K": [0.0065, 0.065, 0.64, 5.6], "600 K": [0.0044, 0.044, 0.43, 4.1], "900 K": [0.0034, 0.034, 0.34, 3.2]}, "c": {"300 K": [0.00056, 0.0056, 0.056, 0.53], "600 K": [0.00039, 0.0039, 0.038, 0.36], "900 K": [0.0003, 0.003, 0.03, 0.28]}}, "fermi_level_below_the_valence_band_top_eV": {"300 K": [-0.18, -0.12, -0.06, 0.0], "600 K": [-0.41, -0.29, -0.17, -0.05], "900 K": [-0.65, -0.47, -0.29, -0.11]}, "conductivity_mass_in_electron_masses": {"300 K": [6.2, 6.2, 6.3, 7.2], "600 K": [9.2, 9.2, 9.3, 9.9], "900 K": [12, 12, 12, 13]}, "seebeck_mass_in_electron_masses": {"300 K": [8.3, 8.3, 8.3, 7.9], "600 K": [6.4, 6.4, 6.4, 6.1], "900 K": [5.0, 5.0, 5.0, 4.7]}, "highest_power_factor_over_relaxation_time_1e10_W_per_m_K2_s": {"300 K": 12, "600 K": 15, "900 K": 14}, "doping_at_that_power_factor_per_cm3": {"300 K": 9e+20, "600 K": 1e+21, "900 K": 1e+21}, "seebeck_coefficient_at_that_power_factor_microvolt_per_K": {"300 K": 184, "600 K": 228, "900 K": 246}, "gap_of_these_bands_eV": 3.59}, "ground_state": {"method": "r²SCAN", "program": "dft", "energy_above_hull_meV_per_atom": 4, "magnetic_order": "none"}, "notes_on_the_results": {"notes": ["The holes are so heavy that they may hop rather than move in bands, which the calculation assumes.", "The bands have a gap of 3.59 eV, against a gap of 3.66 eV without spin–orbit coupling. r²SCAN puts empty f bands too low and filled ones too high, so these results would be unreliable if the narrow f bands of La lay near a band edge, which this calculation doesn't tell.", "Within 0.3 eV of their top, the valence bands have maxima at the zone-boundary point k = (0, 0.5, 1) (3 valleys) and at the zone-boundary point k = (0, 0.5, 1) (3 valleys, 0.08 eV lower). Here k is in the reciprocal axes of the conventional cell. Valleys with a barrier of under 15 meV between them count as one. Where two bands cross, the interpolation can make the crossing look like a valley.", "The sums count the calculated bands' states within 1.2 eV of the band edges, with BoltzTraP2's limit on the Fermi function's argument (fd._FD_XMAX) set to 60. For the second set, our script finds the mean squared velocity at each energy in bins of 0.005 meV, on up to eight randomly shifted k-meshes.", "BoltzTraP2 interpolated the bands from 226 k-points that symmetry leaves distinct, and misses further points near the edges by about 1 meV. The crystal's lattice planes lie up to 9.2 Å apart, so each k-point near a band edge was put on a line of 16 across the zone, at right angles to those planes. As a check, the sums were repeated with lines of half as many, and with a Fourier series that is smoother from one line to the next, each time with other random shifts. That changes the given tables of Seebeck coefficients and conductivities by 4% or less, with a coefficient's size taken as at least 86 μV/K and at most 500.", "The highest power factor is sought among the dopings of 10¹⁷ to 10²¹ per cm³ that give the coefficient the carriers' own sign, and leave the Fermi level within 0.5 eV of the gap. At 600 and 900 K it is still rising at one of those limits."]}, "run_times": {"this_property": ["r²SCAN+SOC single point with band energies, 3 runs (19 atoms, 32 k-points): from 22 s (bands at 35 k-points) to 2.5 min (bands at 159 k-points) on 16 vCPUs, summing to 3.4 min.", "BoltzTraP2, band interpolation and Boltzmann transport, 3 runs (19 atoms, 17 bands): from 16 s (114 irreducible k-points) to 22 s (226 irreducible k-points) on 4 vCPUs (AMD EPYC), summing to 56 s.", "BoltzTraP2, band interpolation and search for valleys (19 atoms, 17 bands, 73 irreducible k-points): 2 s on 4 vCPUs (Intel Xeon).", "Together these used 59 vCPU-minutes."]}}